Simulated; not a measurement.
{"formula": "K2Y2NpSe6", "space_group": "C2/m", "property": "orbital make-up of the electronic states", "method": {"name": "r²SCAN+rVV10, with Löwdin's projections of the states", "program": "our DFT code", "known_error": "In our tests on 61 crystals, our DFT code and VASP agreed within 0.05 eV on a centre and 1 point on a share nine times in ten, but another choice of orbitals often changes a share by 10 to 60% of itself, and typically moves a centre by 0.1 eV, or by 0.3 for an early metal's d and 0.7 for a metal's p."}, "notes": ["Our DFT code projects the states on free atoms' orbitals, made orthogonal by Löwdin's method, and our own script averages over energy, so counts and shares are approximate.", "A shell's centre is the mean energy of the middle 80% of its filled states, over all its element's atoms, and its marks are the means around their 10% and 90% points. Its count includes its share of the bonds, so a formally empty shell has one too.", "Energies are from the valence-band top, and states are counted down to −12 eV, or −17 for K 3p, Y 4d, Np 6d and Se 4p. A shell may have gaps between its marks, so its centre is a mean and needn't be a level. Weight in a distant band can pull a mark far out, and the centre too.", "In reality the 5f states of Np are much changed by spin–orbit coupling and by correlation, which are left out, so their figures are only a rough guide.", "The shares of the highest filled and the lowest empty state are means over any states that are degenerate with them. Those within 0.3 eV can differ, since a flatter band nearby can outweigh that state.", "The rest of the states lies in shells that aren't named, such as most elements' outer s, or in no orbital, as between the atoms. Most metals' empty p shells aren't projected on, so their neighbours' counts and shares take in part of that weight.", "The d shells of Y and Np are wide enough to take in part of the neighbours' states, so their weight in the filled states can be too high.", "These states are calculated without spin–orbit coupling, which would split Se 4p.", "The remaining notes are on the crystal's structure and ground state.", "A partly filled 5f shell has several states in r²SCAN, and a calculation can end in one that is up to 0.1 eV per atom above the lowest, with another gap and another ranking of the magnetic orders.", "The ground state's moments on neptunium are the spins alone, without the orbital moments that spin–orbit coupling brings. The real moments on neptunium, and their order, may be quite different, or they may vanish.", "r²SCAN puts the filled 5f levels of neptunium too high and the empty ones too low, so the real gap may be much wider than r²SCAN's.", "With spin–orbit coupling a gap in r²SCAN+rVV10 is usually too narrow, so it needn't be nearer the real one than the gap without.", "r²SCAN+rVV10 can choose the wrong magnetic order, or give one to a crystal that really has none."], "caution": "The crystal's structure or ground state is in some doubt; see the notes after the results.", "values": {"filled_shells": {"K 3p": {"electrons_per_atom": 6.0, "centre_eV": -13.08, "lower_mark_eV": -13.2, "upper_mark_eV": -12.9}, "Y 4d": {"electrons_per_atom": 1.7, "centre_eV": null, "lower_mark_eV": null, "upper_mark_eV": -1.0}, "Np 6d": {"electrons_per_atom": 2.3, "centre_eV": null, "lower_mark_eV": null, "upper_mark_eV": -1.3}, "Np 5f": {"electrons_per_atom": 3.9, "centre_eV": -0.47, "lower_mark_eV": -1.5, "upper_mark_eV": -0.1}, "Se 4p": {"electrons_per_atom": 4.7, "centre_eV": -1.5, "lower_mark_eV": -2.6, "upper_mark_eV": -0.5}}, "shares_within_0.3_eV_of_the_valence_band_top_percent": {"Np 5f": 66, "Se 4p": 30, "Y 4d": 2, "the rest": 1}, "shares_within_0.3_eV_of_the_conduction_band_bottom_percent": {"Np 5f": 77, "Se 4p": 14, "Y 4d": 6, "the rest": 3}, "shares_of_the_highest_filled_state_percent": {"Np 5f": 64, "Se 4p": 32, "Y 4d": 2, "Np 6d": 1, "the rest": 1}, "shares_of_the_lowest_empty_state_percent": {"Np 5f": 80, "Y 4d": 11, "Se 4p": 7, "the rest": 2}}, "structure": {"cell": {"a": 7.175, "b": 12.411, "c": 8.04, "beta": 107.49}, "sites": [["K", "4g", 0, 0.1684, 0], ["Y", "4h", 0, 0.3335, 0.5], ["Np", "2c", 0, 0, 0.5], ["Se", "4i", 0.2602, 0, 0.296], ["Se", "8j", 0.2335, 0.1647, 0.7044]], "relaxed_in": "r²SCAN+rVV10", "starting_structure": "a calculated one from the Alexandria database"}, "ground_state": {"method": "r²SCAN+rVV10", "program": "our DFT code", "energy_above_hull_meV_per_atom": 22, "magnetic_order": "antiferromagnetic"}, "notes_on_the_results": {"notes": ["Part of Y 4d lies far down, among the s bands, which pull its lower mark down to −10.2 eV, and can pull its centre too, which comes out at −2.48 eV, so neither is given as a value.", "Part of Np 6d lies far down, among the s bands, which pull its lower mark down to −11.6 eV, and can pull its centre too, which comes out at −3.28 eV, so neither is given as a value.", "The highest energy at which K 3p holds most of the states is −12.98 eV, and the next band begins 0.75 eV above that.", "The remaining notes are on the crystal's structure and ground state.", "The ground state's band edges weren't searched for again with spin–orbit coupling, so its gap with that may be too wide."]}, "run_times": {"this_property": ["Our DFT code, r²SCAN+rVV10 single point with density of states (22 atoms, 48 k-points, 320-point k-mesh for the density of states, spin-polarised): 8.1 min on 16 vCPUs (Intel Xeon)."]}}